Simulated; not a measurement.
{"title": "The residual resistivity of Al (fcc) with O between the sites, 2.9 for each 100 of all its sites", "composition, at.%": {"Al": 97.2, "O": 2.8}, "the perfect crystal": "Al (fcc), Fm-3m (225)", "series": ["The residual resistivity of Al (fcc) with O between the sites", "The residual resistivity of Al (fcc) with defects, about 3 for each 100 of all the crystal's sites", "The residual resistivity of conductors with O between the sites, about 3 for each 100 of all the crystal's sites"], "method": "The Kubo–Greenwood formula, summed by our own script on the levels and velocities of plane-wave PAW DFT in VASP 6.6.1, in r²SCAN, PBEsol and LDA, all on structures that PBEsol relaxed at 520 eV on 2×2×2 k-points. Each method has one self-consistent run on each cell, on 8 other inequivalent k-points, at 400 eV, with a Gaussian smearing of 0.1 eV and the PBE PAW datasets O and Al. The runs have no spin, and no moments were tried. A periodic cell conducts perfectly by itself, so each one's conductivity, as a mean over directions, was summed with an added scattering rate η of 0.1 to 0.5 eV (a Lorentzian's half width), and fitted to 1/(ρ + aη) + cη. The result is the cells' mean ρ, and the extrapolation is our own. The atoms are at rest, so it leaves out phonons, as well as grain boundaries, surfaces, spin–orbit coupling and localisation beyond the cell.", "structures found by": "Three supercells of different shapes each had 208 Al sites. In each, 6 O atoms were put at random, but at least 2.45 Å apart, on images of one place. That place is the lowest that the learned potential PET-MAD found for a lone one, by relaxing it from 3 holes and points between neighbours. Each cell was shaken and relaxed on PET-MAD, and PBEsol then relaxed its atoms and its cell. The disorder is frozen in, and wasn't annealed. We didn't calculate whether the crystal would hold so much, or would hold it in this form, so a real film may instead have other defects, clusters or a second phase.", "our tests": "We compared about 680 of our results with about 3 defects for each 100 sites, in PBEsol, with the dilute limit by another method and program, which they needn't match exactly. In hosts with ample carriers, about 530 defects with no spin gave a median of 0.99 times that limit, with four fifths between 0.78 and 1.22 times, and all between 0.3 and 2.5. Another 70 weak scatterers, whose limit is under 5 µΩ·cm, gave 0.8 to 2.3 times, and 34 that were run with spin 0.2 to 1.9. In semimetals and other hosts with few carriers, 46 gave 0.1 to 3.3 times. That leaves out the cases that we call unresolved and ten whose guests lay in another place, and no larger amount was compared. The functionals share these errors, so their spread is no bound on them.", "lab check": "This method narrowly passed its lab check on crystals. r²SCAN (or PBEsol, for three with moments) was off by a factor of 1.32 on average, where our limit for passing is 1.35, against the measured residual resistivities of 21 crystals with 2 to 26% of vacancies or solutes. It gave 0.6 to 1.3 times the measured value, but 3.5 times for one nitride whose perfect crystal is unstable. It put in the right order all ten pairs that differ only in amount, and whose measured values differ by over 20%. None had interstitials or exchanged atoms, and none was of NiAl, TiN, Ru, Mo, Rh or Ir.", "results": {"r²SCAN": {"the residual resistivity, in µΩ·cm": 9.2, "the same from each cell alone, µΩ·cm": [10.3, 8.7, 8.4], "the same from η of 0.2 to 0.6 eV, µΩ·cm": 9.7, "the same for the perfect crystal, which should give zero, µΩ·cm": 0.0, "states at the Fermi level, per eV and atom": 0.36, "the perfect crystal's states there": 0.41}, "PBEsol": {"the residual resistivity, in µΩ·cm": 8.5, "the same from each cell alone, µΩ·cm": [9.4, 8.2, 7.9], "the same from η of 0.2 to 0.6 eV, µΩ·cm": 8.9, "the same for the perfect crystal, which should give zero, µΩ·cm": 0.1, "states at the Fermi level, per eV and atom": 0.39, "the perfect crystal's states there": 0.43}, "LDA": {"the residual resistivity, in µΩ·cm": 8.3, "the same from each cell alone, µΩ·cm": [9.1, 8.0, 7.8], "the same from η of 0.2 to 0.6 eV, µΩ·cm": 8.7, "the same for the perfect crystal, which should give zero, µΩ·cm": 0.1, "states at the Fermi level, per eV and atom": 0.39, "the perfect crystal's states there": 0.42}}, "the methods' range, as % of their mean": 10, "the resistivity over the number of defects for each 100 of all the sites, µΩ·cm": {"r²SCAN": 3.2, "PBEsol": 2.9, "LDA": 2.9}, "each element's rough share of the states at the Fermi level within the atoms' spheres, in r²SCAN, %": {"Al": 98, "O": 2}, "the relaxed cells, in PBEsol": {"density, g/cm³": 2.77, "the perfect crystal's density, g/cm³": 2.76, "swelling over the perfect crystal with as many sites, % by volume (unsure by 0.5 points or more)": 1.4, "a guest's mean number of host atoms within 1.25 times its distance from the second nearest": {"Al": 4.0}, "the largest principal strain of any cell against the perfect crystal, at equal volumes, % (unsure by up to 2 points)": 0.5, "rms move of the atoms from their sites, Å": 0.06, "shortest and typical distance from an atom of the first element to the nearest of the second, Å": {"O–O": [2.7, 5.57], "O–Al": [1.86, 1.88], "Al–Al": [2.69, 2.82]}}, "the first cell": {"vectors, Å": [[4.03, -10.048, 10.11], [4.039, -8.047, -12.144], [14.145, 6.043, -0.002]], "atoms, Å": [["O", 15.2, -1.04, -5.08], ["O", 17.11, -2.95, -5.07], ["O", 3.02, -5.03, 5.04], ["O", 11.12, -5.02, -11.13], ["O", 5.05, -9.05, 9.11], ["O", 7.07, -9.05, 1.0], ["Al", 18.18, -4.05, -10.12], ["Al", 18.16, -6.07, -8.11], ["Al", 18.15, -8.04, -6.1], ["Al", 16.16, -12.03, -4.09], ["Al", 18.17, -10.03, -4.07], ["Al", 20.17, -8.01, -4.05], ["Al", 16.23, -13.99, -2.12], ["Al", 18.19, -12.03, -2.04], ["Al", 20.19, -10.04, -2.04], ["Al", 12.21, -6.11, -10.04], ["Al", 14.15, -4.03, -10.13], ["Al", 16.14, -2.01, -10.12], ["Al", 10.13, -10.03, -8.1], ["Al", 12.14, -8.06, -8.07], ["Al", 14.16, -6.05, -8.08], ["Al", 16.16, -4.06, -8.14], ["Al", 10.11, -12.06, -6.07], ["Al", 12.12, -10.06, -6.07], ["Al", 14.14, -8.06, -6.07], ["Al", 16.15, -6.05, -6.07], ["Al", 18.22, -4.06, -6.15], ["Al", 10.12, -14.06, -4.03], ["Al", 12.12, -12.06, -4.05], ["Al", 14.13, -10.05, -4.06], ["Al", 16.14, -8.05, -4.06], ["Al", 18.13, -6.03, -4.04], ["Al", 10.17, -16.0, -1.95], ["Al", 12.13, -14.04, -2.02], ["Al", 14.14, -12.03, -2.03], ["Al", 16.15, -10.03, -2.04], ["Al", 18.16, -8.03, -2.05], ["Al", 16.12, -12.03, -0.02], ["Al", 18.16, -10.04, -0.03], ["Al", 20.19, -8.02, -0.04], ["Al", 6.08, -8.04, -10.12], ["Al", 8.1, -6.03, -10.1], ["Al", 10.04, -3.93, -10.03], ["Al", 6.08, -10.05, -8.12], ["Al", 8.1, -8.03, -8.1], ["Al", 10.12, -6.03, -8.07], ["Al", 12.12, -4.02, -8.08], ["Al", 14.09, -1.99, -8.15], ["Al", 16.15, 0.05, -8.16], ["Al", 5.98, -12.01, -5.99], ["Al", 8.09, -10.04, -6.09], ["Al", 10.1, -8.05, -6.08], ["Al", 12.12, -6.04, -6.06], ["Al", 14.1, -4.05, -6.08], ["Al", 16.15, -2.0, -6.36], ["Al", 8.07, -12.05, -4.04], ["Al", 10.1, -10.06, -4.05], ["Al", 12.11, -8.06, -4.06], ["Al", 14.1, -6.07, -4.04], ["Al", 16.05, -4.09, -3.99], ["Al", 8.08, -14.05, -2.03], ["Al", 10.1, -12.05, -2.02], ["Al", 12.11, -10.05, -2.03], ["Al", 14.12, -8.05, -2.02], ["Al", 16.1, -6.05, -2.01], ["Al", 18.13, -4.0, -2.03], ["Al", 8.08, -16.08, 0.0], ["Al", 10.1, -14.04, 0.03], ["Al", 12.1, -12.02, 0.01], ["Al", 14.12, -10.03, -0.01], ["Al", 16.12, -8.04, -0.01], ["Al", 18.14, -6.04, -0.03], ["Al", 14.12, -12.03, 2.04], ["Al", 16.12, -10.02, 2.0], ["Al", 18.16, -8.01, 1.99], ["Al", 4.07, -8.05, -8.14], ["Al", 6.07, -6.03, -8.09], ["Al", 8.09, -4.01, -8.06], ["Al", 6.07, -8.03, -6.07], ["Al", 8.09, -6.02, -6.07], ["Al", 10.1, -4.02, -6.06], ["Al", 12.1, -1.99, -6.07], ["Al", 14.06, 0.08, -6.13], ["Al", 6.05, -10.02, -4.04], ["Al", 8.09, -8.04, -4.06], ["Al", 10.1, -6.03, -4.05], ["Al", 12.09, -4.04, -4.04], ["Al", 14.05, -2.08, -3.99], ["Al", 16.25, 0.1, -3.98], ["Al", 6.03, -12.07, -2.05], ["Al", 8.06, -10.05, -2.04], ["Al", 10.11, -8.04, -2.05], ["Al", 12.11, -6.04, -2.02], ["Al", 14.1, -4.05, -1.99], ["Al", 16.15, -2.0, -1.99], ["Al", 8.07, -12.07, -0.01], ["Al", 10.11, -10.03, 0.0], ["Al", 12.11, -8.04, 0.0], ["Al", 14.11, -6.04, 0.01], ["Al", 16.13, -4.03, -0.01], ["Al", 8.08, -14.08, 2.01], ["Al", 10.12, -12.06, 2.04], ["Al", 12.11, -10.04, 2.03], ["Al", 14.12, -8.03, 2.01], ["Al", 16.14, -6.02, 2.01], ["Al", 18.16, -4.01, 2.0], ["Al", 14.13, -10.03, 4.05], ["Al", 16.13, -8.0, 4.02], ["Al", 18.18, -6.01, 4.03], ["Al", 4.07, -5.99, -6.08], ["Al", 6.08, -4.02, -6.06], ["Al", 8.1, -2.0, -6.05], ["Al", 4.12, -7.95, -3.98], ["Al", 6.1, -6.01, -4.03], ["Al", 8.11, -4.01, -4.05], ["Al", 10.1, -1.99, -4.04], ["Al", 12.11, 0.01, -4.05], ["Al", 14.16, 2.03, -4.06], ["Al", 6.08, -8.03, -2.02], ["Al", 8.11, -6.0, -2.04], ["Al", 10.1, -4.01, -2.03], ["Al", 12.1, -2.01, -2.01], ["Al", 14.14, 0.0, -2.03], ["Al", 5.96, -10.13, -0.08], ["Al", 8.17, -7.95, -0.07], ["Al", 10.12, -6.01, 0.0], ["Al", 12.11, -4.03, 0.01], ["Al", 14.13, -2.02, -0.01], ["Al", 16.16, 0.01, -0.01], ["Al", 6.06, -12.08, 2.0], ["Al", 8.15, -10.13, 2.1], ["Al", 10.11, -8.04, 2.02], ["Al", 12.11, -6.03, 2.03], ["Al", 14.12, -4.03, 2.01], ["Al", 16.14, -2.03, 1.99], ["Al", 8.1, -12.1, 4.05], ["Al", 10.13, -10.06, 4.06], ["Al", 12.11, -8.03, 4.04], ["Al", 14.12, -6.01, 4.04], ["Al", 16.15, -4.03, 4.03], ["Al", 14.13, -8.02, 6.07], ["Al", 16.16, -6.01, 6.05], ["Al", 18.18, -4.02, 6.04], ["Al", 6.05, -14.05, 4.03], ["Al", 4.08, -4.0, -4.03], ["Al", 6.1, -2.03, -4.05], ["Al", 8.1, 0.01, -4.04], ["Al", 4.07, -6.0, -1.98], ["Al", 6.1, -4.01, -2.01], ["Al", 8.1, -2.0, -2.03], ["Al", 10.1, 0.01, -2.02], ["Al", 12.12, 2.01, -2.03], ["Al", 14.15, 4.0, -2.02], ["Al", 4.02, -8.04, 0.01], ["Al", 6.08, -6.0, 0.02], ["Al", 8.1, -4.0, 0.0], ["Al", 10.1, -2.01, 0.0], ["Al", 12.11, 0.0, -0.02], ["Al", 14.14, 2.0, -0.01], ["Al", 5.98, -7.96, 2.1], ["Al", 8.08, -6.01, 2.02], ["Al", 10.1, -4.01, 2.03], ["Al", 12.11, -2.02, 2.01], ["Al", 14.12, -0.01, 1.99], ["Al", 6.06, -10.06, 4.04], ["Al", 8.07, -8.05, 4.06], ["Al", 10.09, -6.03, 4.04], ["Al", 12.1, -4.02, 4.04], ["Al", 14.1, -2.03, 4.02], ["Al", 16.07, -0.07, 3.95], ["Al", 6.07, -12.08, 6.04], ["Al", 8.11, -10.08, 6.04], ["Al", 10.1, -8.04, 6.06], ["Al", 12.11, -6.02, 6.06], ["Al", 14.13, -4.01, 6.05], ["Al", 16.13, -2.01, 6.03], ["Al", 12.12, -8.02, 8.07], ["Al", 14.16, -6.01, 8.06], ["Al", 16.14, -4.01, 8.09], ["Al", 2.03, -4.02, -2.01], ["Al", 4.07, -2.03, -2.03], ["Al", 6.08, -0.02, -2.05], ["Al", 4.05, -4.0, 0.0], ["Al", 6.07, -2.0, -0.01], ["Al", 8.09, -0.01, 0.0], ["Al", 10.11, 2.01, -0.01], ["Al", 12.11, 4.0, 0.0], ["Al", 4.02, -6.0, 2.0], ["Al", 6.09, -3.99, 2.01], ["Al", 8.1, -2.01, 2.03], ["Al", 10.12, -0.03, 2.02], ["Al", 12.12, 1.99, 2.01], ["Al", 4.0, -8.06, 4.05], ["Al", 6.08, -5.99, 4.07], ["Al", 8.08, -4.01, 4.05], ["Al", 10.11, -2.01, 4.05], ["Al", 12.12, -0.01, 4.04], ["Al", 6.07, -8.07, 6.06], ["Al", 8.08, -6.03, 6.07], ["Al", 10.09, -4.01, 6.07], ["Al", 12.11, -2.0, 6.06], ["Al", 6.13, -10.14, 8.0], ["Al", 8.08, -8.05, 8.07], ["Al", 10.1, -6.02, 8.07], ["Al", 2.01, -2.02, 0.0], ["Al", 4.05, -0.01, -0.02], ["Al", 6.0, 1.94, -0.08], ["Al", 2.02, -4.03, 2.0], ["Al", 4.06, -1.98, 1.99], ["Al", 6.08, 0.0, 2.02], ["Al", 4.12, -3.93, 3.97], ["Al", 4.13, -6.08, 6.13], ["Al", 3.94, -7.99, 8.03], ["Al", 18.11, -2.09, -12.06]]}, "run_times": ["relaxations with the learned potential PET-MAD, and not DFT, 5 runs (59 to 214 atoms): 31 to 52 s each on 4 vCPUs (AMD EPYC, Intel Xeon).", "PBEsol relaxation, in VASP, 4 runs (208 to 214 atoms): 582 to 970 s each on 32 vCPUs (AMD EPYC, Intel Xeon).", "r²SCAN single point with optical matrix elements, in VASP, 6 runs (208 to 214 atoms): 812 to 2,759 s each on 32 vCPUs (AMD EPYC).", "PBEsol single point with optical matrix elements, in VASP, 6 runs (208 to 214 atoms): 321 to 1,697 s each on 32 vCPUs (AMD EPYC, Intel Xeon).", "LDA single point with optical matrix elements, in VASP, 6 runs (208 to 214 atoms): 353 to 1,751 s each on 32 vCPUs (AMD EPYC, Intel Xeon)."]}